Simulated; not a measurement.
{"formula": "Mg3(BO3)2", "space_group": "Pnnm", "property": "doping limits", "method": {"name": "r²SCAN supercells of the charged native defects, at one k-point, corrected for their size, and set against HSE06's band edges", "program": "VASP 6.6.1, with our DFT code for the band edges and the permittivity, and pydefect 0.10.1 for the correction", "known_error": "Where two crystals' limits differed by 0.75 eV or more, the one with the lower value had reached the higher measured carrier density in 26 of 26 p-type pairs, mostly against three oxides, and 36 of 47 n-type ones, and in wide gaps the limits can be too hopeful by 0.7 eV or more."}, "notes": ["The limits are from vacancies of Mg, B and O; the vacancy of a whole BO₃ ion; interstitial Mg, B and O; the antisites O on Mg, O on B, Mg on O, B on O, B on Mg and Mg on B. Net charges are in brackets, with any spin. With its electrons paired, each is taken at its usual charges, or, if it has none, at growing charges of both signs, up to one that is too great for it, and beyond 4 only as far as its ions' full charges lead. Unpaired electrons are tried where one of those states has a level for them. A listed state needn't be the defect's stable one anywhere in the gap, and at a high charge may include carriers that the host traps beside it. No molecular ion was calculated as an interstitial. The supercell has 88 atoms, and its images lie 10.0 Å apart. There, at one mean-value k-point, away from Γ, VASP relaxed 111 defect structures with PBEsol, and then, with r²SCAN, each defect's best at each charge that it held. A relaxation stops, often at its first step in the second functional, once it is predicted to gain under 4 meV more in the first or 8 meV in the second, and that gain is counted. One that runs out of steps may have up to 50 meV left. The size correction (after Kumagai and Oba) uses a static permittivity of 7.0 to 7.4 by axis.", "A limit is the Fermi level at which the first of these native defects costs nothing, and says nothing of whether a dopant dissolves or is shallow.", "The remaining notes are on the crystal's structure and ground state.", "The gap in r²SCAN is typically 20 to 30% too narrow, by our tests."], "caution": "Some of these results are doubtful; see the notes after them.", "values": {"host_band_gap_eV": 7.27, "p_type_limit_above_valence_band_eV": null, "n_type_limit_below_conduction_band_eV": 1.56, "growth_for_these_limits": "the best for each doping", "are_only_lower_bounds": true}, "structure": {"cell": {"a": 4.499, "b": 5.39, "c": 8.411}, "sites": [["Mg", "2a", 0, 0, 0], ["Mg", "4f", 0, 0.5, 0.1867], ["B", "4g", 0.4539, 0.2555, 0], ["O", "4g", 0.2508, 0.6793, 0], ["O", "8h", 0.2019, 0.7044, 0.3609]], "relaxed_in": "r²SCAN", "starting_structure": "a measured one from the Crystallography Open Database"}, "ground_state": {"method": "r²SCAN", "program": "our DFT code", "energy_above_hull_meV_per_atom": 0, "magnetic_order": "none"}, "notes_on_the_results": {"notes": ["Aligned by the mean electrostatic potential, HSE06's valence-band top lies 0.90 eV below r²SCAN's, and its conduction-band bottom 0.19 eV above r²SCAN's, whose gap is 6.18 eV with the supercell's settings. The chemical potentials are bounded by the crystal's competing phases, calculated in our DFT code with r²SCAN at 0 K, and by O₂ at 1000 K and 1 bar, with free energies from CODATA and the NIST-JANAF tables. Any lower form of its own formula is ignored.", "p-type limit: not settled, since the atoms didn't settle around one form of Mg on O (4+), which might pin first. The structures that did settle put it at 0.99 eV or more, counted from the valence-band top into the gap. With the Fermi level at that value, interstitial Mg (2+) costs nothing. This is with chemical potentials, counted from the elements at 0 K, of −4.97 eV for Mg, −5.10 eV for B and −1.10 eV for O, in equilibrium with O₂ gas at 1000 K and 1 bar and solid Mg₂B₂O₅ from the Materials Project.", "In that growth, with the Fermi level at the valence-band top, the formation energies, in the order in which the donors would pin it, are −1.97 eV for interstitial Mg (2+), −1.69 eV for the O vacancy (2+), −1.32 eV for the BO₃ vacancy (3+), −1.10 eV for interstitial B (3+), −1.46 eV for Mg on O (4+), −0.89 eV for B on O (5+), 1.28 eV for Mg on O (3+, spin 1/2), 1.95 eV for B on O (4+, spin 1/2), 0.80 eV for B on Mg (+), 1.76 eV for the BO₃ vacancy (2+, spin 1/2), 4.04 eV for B on O (3+), 3.65 eV for interstitial B (2+, spin 1/2), 3.92 eV for Mg on O (2+), 2.26 eV for the O vacancy (+, spin 1/2), 5.20 eV for O on Mg (2+), 7.34 eV for B on O (2+, spin 1/2), 4.43 eV for O on B (+), 5.39 eV for O on Mg (+, spin 1/2), 8.74 eV for Mg on O (+, spin 1/2) and 10.13 eV for B on O (+). Interstitial Mg (2+) has 6 O at 1.93 to 2.24 Å, and one Mg atom has moved 1.4 Å away from it.", "n-type limit: 1.56 eV, counted from the conduction-band bottom into the gap. With the Fermi level there, the Mg vacancy (2−) costs nothing. This is in the growth that favours n-type doping most, with chemical potentials, counted from the elements at 0 K, of −1.40 eV for Mg, −0.12 eV for B and −4.55 eV for O, in equilibrium with solid MgO from the Materials Project and solid B₆O from the Materials Project.", "In that growth, with the Fermi level at the conduction-band bottom, the formation energies, in the order in which the acceptors would pin it, are −3.13 eV for the Mg vacancy (2−), −2.57 eV for O on Mg (4−), −1.51 eV for the B vacancy (3−), −0.84 eV for interstitial O (2−), 0.14 eV for O on Mg (3−, spin 1/2), 0.23 eV for O on B (5−), 0.27 eV for Mg on B (−), 0.96 eV for the B vacancy (2−, spin 1/2), 1.24 eV for B on O (2−, spin 1/2), 1.87 eV for B on O (3−), 2.51 eV for O on B (4−, spin 1/2), 3.15 eV for Mg on O (4−), 3.94 eV for Mg on O (3−, spin 1/2), 4.18 eV for O on B (3−), 3.40 eV for O on Mg (2−), 1.82 eV for the Mg vacancy (−, spin 1/2), 4.40 eV for Mg on O (2−), 2.52 eV for B on O (−), 3.15 eV for interstitial O (−, spin 1/2), 6.44 eV for O on B (2−, spin 1/2), 5.97 eV for Mg on O (−, spin 1/2), 7.69 eV for O on Mg (−, spin 1/2) and 10.00 eV for O on B (−). Where a defect costs more at a greater charge, by these energies it never takes that charge with the Fermi level in the gap. Around the Mg vacancy (2−), its 6 nearest O (at first 2.06 to 2.09 Å away) move by 0.1 to 0.5 Å outwards, and its 2 nearest B (at first 2.46 Å away) move by under 0.05 Å on average.", "HSE06 often falls short in a gap this wide. DD-RSH-CAM, a hybrid whose exact exchange follows the crystal's screening in r²SCAN, puts the band edges 9.7 eV apart, by our DFT code and without spin–orbit coupling. In oxides that is often 0.5 eV or more too wide. With its edges in place of HSE06's, the same defects would give an n-type limit of 2.20 eV. That can't be trusted across so large a difference, but the limits from HSE06 are probably too hopeful.", "O on Mg (4+), O on Mg (3+), O on B (3+) and O on B (2+) are left out, since each doesn't hold that charge here, and takes electrons from the valence band or from distant atoms. Mg on O (5−) is left out, since it doesn't hold that charge here, and gives electrons to the conduction band or to distant atoms. Whether a defect holds a charge was tested only in PBEsol or r²SCAN, so a state that is left out might be held with the Fermi level between r²SCAN's band edge and HSE06's."]}, "run_times": {"this_property": ["Our DFT code, r²SCAN single point (22 atoms, 48 k-points): 7 s on 4 vCPUs (AMD EPYC).", "Our DFT code, HSE06 single point with band energies (22 atoms, 32 k-points, bands at 1 k-point): 38 s on 16 vCPUs (AMD EPYC).", "Our DFT code, r²SCAN single point with band energies (22 atoms, 108 k-points, bands at 4 k-points): 11 s on 4 vCPUs (AMD EPYC).", "Our DFT code, r²SCAN DFPT Γ-point phonons, permittivity and Born charges with their ground state (22 atoms, 48 k-points, further k-points of its own for the field's response): 25 s on 16 vCPUs (AMD EPYC).", "pydefect, finite-size charge corrections, 156 runs: 2 to 3 s each on 4 vCPUs (AMD EPYC), summing to 5.8 min.", "Our DFT code, r²SCAN DFPT permittivity and Born charges with their ground state (22 atoms, 48 k-points, further k-points of its own for the field's response): 13 s on 16 vCPUs (AMD EPYC).", "Our DFT code, RPA@r²SCAN dielectric matrix at one q-point with its ground state (22 atoms, 4 k-points, 851 empty bands, 150 eV screening cutoff): 34 s on 16 vCPUs (AMD EPYC).", "Our DFT code, DD-RSH-CAM single point (22 atoms, 32 k-points): 39 s on 16 vCPUs (AMD EPYC).", "Our DFT code, DD-RSH-CAM's screened stand-in single point with band energies (22 atoms, 32 k-points, bands at 1 k-point): 47 s on 16 vCPUs (AMD EPYC).", "Its runs, timed or not, include those on the perfect crystal, and any on an element, but not those behind its hull of competing phases."]}}